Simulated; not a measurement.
{"material": "amorphous SiO₂/largely crystalline HfO₂ with an oxide layer of 75% Al and 25% Sc", "family": "dipole layers between amorphous silica and largely crystalline hafnia", "design": {"dopant": "Sc", "codopant": "Al", "share": 75}, "added_cations_1e14_per_cm2": {"Al": 5.44, "Sc": 1.81}, "method": "Learned potentials made this structure. NEP89 quenched the two films, and PET-MAD relaxed them, and then, with every mass set to 25 u, melted the middle of the stack at 5000 K, held it at 3200 K for 4.5 ps, cooled it to 1400 K in 9 ps and then to 100 K, and relaxed it. r²SCAN at 500 eV (PAW, Γ point, dipole correction) then relaxed it for up to 12 steps, towards 0.12 eV/Å. Atoms tagged 0 stayed where the potentials put them, and those tagged 2 moved as one body. The undoped stacks' and crystalline oxides' values were calculated beforehand in the DFT code, with the same PAW files. A threshold shift is the vacuum step of a blank, which is the same stack with a layer of HfO₂, less this stack's.", "check_against_measurements": "This method missed its check: for six elements, differences between mean shifts were 0.32 V off, where 0.25 was allowed and predicting no change gives 0.44. That supports a large change's direction, and not its size. The other quantities are unchecked. Measured with Al alone, in other stacks: +40 mV for each 10¹⁴/cm² (Suarez-Segovia et al., IEEE Electron Device Letters), and +0.12 V for 0.56 nm of its oxide (Zheng et al., IEEE Transactions on Electron Devices, 2022). Measured with Sc alone, in other stacks: −0.05 V for a whole film of its oxide, with fixed charge taken out (Adachi et al., ECS Transactions 11(4), 157, 2007).", "limits": "There is no silicon channel, gate metal or fixed charge, and the layer was put at the interface by hand. The potentials have no explicit long-range electrostatics. PET-MAD's energies favour large dipoles more than r²SCAN's do, so it probably exaggerates differences between layers. The slab's free faces can set its gap. The melt's height is fixed by an assumed volume for each oxide, which the added thickness mostly repeats.", "note": "This is one small glass. Its step scatters from glass to glass by 0.6 to 1.2 V, depending on the layer, so only the mean of many is a prediction. A state's shares are as the DFT code divides it among the atoms, and another division would give other shares.", "zero_of_the_shifts": "The blank only adds HfO₂ to HfO₂, which should shift nothing, yet its vacuum step lies 0.26 ± 0.05 V from that of the stack with no layer, for an unknown cause. So the zero of these shifts is unsure by about that much, and those from the blank were mostly more negative than the measured ones.", "threshold_shift_of_all_cells_V": {"mean": 0.098, "standard_error": 0.076, "cells": 128, "mean_from_the_stack_with_no_layer": 0.363}, "r2SCAN": {"vacuum_step_hafnia_less_silica_eV": -1.447, "slab_gap_eV": 4.475, "highest_filled_state_shares": {"O": 0.95, "Si": 0.01, "Hf": 0.02, "Sc": 0.0, "Al": 0.02}, "lowest_empty_state_shares": {"O": 0.34, "Si": 0.0, "Hf": 0.31, "Sc": 0.34, "Al": 0.01}, "threshold_shift_V": 0.448, "largest_force_left_eV_per_angstrom": 0.091, "dopants": {"Al": {"effective_coordination_number": 3.93, "oxygen_bond_angstrom": 1.764, "share_of_its_oxygens_on_Si": 0.42, "share_of_its_oxygens_on_Hf": 0.42}, "Sc": {"effective_coordination_number": 5.27, "oxygen_bond_angstrom": 2.119, "share_of_its_oxygens_on_Si": 0.1, "share_of_its_oxygens_on_Hf": 0.6}}, "Si_O_Si_bridges": 42, "oxygens_on_one_Si": 12, "O_O_bonds": 0}, "structure_from_the_learned_potentials": {"cell_angstrom": [10.5, 10.5, 29.0], "elements": "O O Si Si Si Si O Si O O O Si O O O O O O O O Si Si Si Si O O O O O O O Si O O O O O O Si O Si O O O Si Si Si Si O O Si Si Si O O O Si O O O O O O Si Si Si O O O O O O Hf O O O Hf O Hf O O Hf Hf O Hf O O O O Hf O Hf Hf O O O O O O O O O O O O O O O O Hf O O Hf Hf O Hf O O O O Hf Hf Hf O Hf Hf Hf Hf O O O O O O Hf O O O O Hf Hf O O Hf Sc O O O O O O O O Al O Al Al Al Al O O O Sc Al", "tags": "01000011111001110101001001000010001001101101101111101111101100010011000011211122222122212221112211222121211111121222211212121221121122211211212111111111111111111111", "positions_angstrom": [[1.488, 1.186, 7.252], [4.37, 3.215, 12.03], [5.208, 3.607, 6.596], [2.001, 6.512, 8.817], [0.108, 1.765, 7.946], [2.524, 10.424, 7.026], [0.716, 3.773, 11.184], [7.693, 10.219, 15.09], [2.885, 5.546, 12.426], [3.478, 1.265, 13.43], [6.667, 2.014, 12.405], [10.142, 4.735, 8.246], [2.964, 9.984, 8.544], [9.377, 8.634, 10.972], [4.177, 1.254, 10.565], [7.187, 8.706, 15.189], [0.076, 7.246, 5.452], [4.606, 7.438, 11.951], [6.92, 10.474, 6.464], [5.789, 9.886, 12.435], [5.449, 0.636, 6.798], [6.545, 5.991, 6.737], [3.622, 6.32, 11.249], [3.738, 6.014, 6.461], [5.057, 3.62, 8.212], [6.5, 3.812, 10.393], [7.717, 6.801, 5.981], [5.443, 2.107, 6.119], [2.614, 6.814, 5.628], [1.752, 9.341, 6.094], [2.479, 6.995, 10.271], [5.653, 4.68, 9.275], [9.348, 0.839, 7.437], [1.266, 7.563, 7.82], [6.831, 8.21, 10.671], [9.539, 5.99, 7.425], [3.376, 6.123, 8.046], [3.992, 0.356, 17.901], [9.982, 4.793, 11.141], [9.103, 8.836, 6.567], [7.047, 0.435, 12.326], [0.198, 1.686, 9.542], [10.342, 3.314, 7.466], [9.852, 1.734, 12.068], [5.975, 3.383, 11.869], [9.23, 7.217, 6.381], [3.496, 1.822, 11.929], [5.445, 8.686, 11.365], [4.577, 5.406, 10.272], [9.275, 4.596, 9.666], [0.512, 2.152, 11.059], [4.172, 0.146, 9.423], [0.434, 7.625, 14.98], [9.091, 4.252, 12.499], [10.393, 6.305, 11.486], [2.048, 0.955, 15.914], [9.602, 7.567, 12.2], [7.96, 9.428, 8.661], [1.96, 1.657, 11.483], [7.737, 0.187, 10.893], [6.523, 4.466, 6.17], [3.907, 4.44, 6.033], [3.986, 0.092, 6.278], [8.029, 9.221, 10.261], [1.427, 7.761, 6.204], [8.323, 10.082, 7.235], [4.542, 9.288, 10.199], [10.415, 8.182, 13.485], [5.176, 6.732, 6.27], [1.083, 5.178, 8.857], [6.45, 5.825, 8.388], [5.37, 0.556, 8.418], [7.4, 1.841, 19.415], [5.535, 8.194, 19.48], [7.497, 4.26, 21.726], [0.527, 0.028, 17.789], [5.7, 9.684, 18.175], [9.176, 5.611, 19.917], [7.498, 8.041, 23.104], [0.502, 6.795, 21.523], [3.998, 4.266, 21.735], [5.748, 5.377, 22.009], [3.996, 8.044, 23.11], [3.664, 6.27, 14.902], [5.748, 0.133, 22.017], [0.498, 4.265, 21.735], [9.247, 1.496, 23.497], [5.559, 2.876, 19.094], [2.246, 1.5, 23.504], [3.997, 2.796, 23.128], [5.748, 1.498, 23.495], [0.613, 6.78, 19.326], [7.485, 6.958, 19.428], [6.642, 0.806, 15.675], [2.248, 9.193, 23.541], [2.247, 3.945, 23.548], [7.725, 5.67, 17.827], [2.205, 0.371, 19.944], [9.244, 3.941, 23.546], [0.5, 9.519, 21.725], [3.99, 1.547, 21.542], [5.844, 5.66, 19.792], [2.246, 6.75, 23.488], [7.434, 0.317, 18.106], [7.496, 1.543, 21.54], [10.479, 2.629, 17.534], [8.759, 2.483, 15.006], [7.415, 8.316, 17.806], [6.344, 4.557, 12.995], [7.808, 6.985, 16.03], [9.102, 10.411, 16.011], [3.986, 6.795, 21.524], [9.131, 9.65, 18.11], [0.499, 8.043, 23.109], [5.75, 9.188, 23.536], [2.248, 0.138, 22.022], [7.498, 9.515, 21.718], [4.161, 5.828, 17.755], [9.24, 2.88, 19.737], [3.996, 9.52, 21.725], [2.406, 9.64, 17.138], [0.497, 2.796, 23.129], [3.832, 1.693, 19.452], [9.249, 6.746, 23.477], [0.6, 1.628, 19.396], [9.248, 5.376, 22.009], [2.247, 5.383, 22.013], [3.874, 6.909, 19.392], [5.717, 0.404, 19.9], [5.751, 3.942, 23.547], [7.706, 3.017, 17.623], [2.232, 2.785, 19.182], [5.746, 6.748, 23.475], [0.499, 1.548, 21.542], [7.497, 2.794, 23.125], [2.288, 5.763, 19.961], [9.292, 0.316, 19.8], [9.246, 9.186, 23.535], [8.24, 5.393, 14.98], [9.319, 4.272, 18.278], [9.249, 0.132, 22.018], [0.31, 5.51, 17.906], [7.496, 6.789, 21.521], [0.027, 1.414, 16.023], [4.988, 4.682, 14.648], [9.728, 7.687, 16.096], [8.2, 6.94, 12.689], [0.912, 6.118, 14.657], [2.189, 8.068, 18.661], [5.776, 3.491, 15.987], [4.275, 8.549, 16.96], [0.696, 2.42, 14.339], [5.907, 6.186, 15.946], [9.64, 2.734, 13.475], [9.471, 8.063, 19.264], [4.362, 6.912, 16.325], [7.932, 5.365, 13.307], [2.372, 5.413, 14.089], [7.213, 2.452, 15.963], [1.6, 8.584, 15.669], [3.05, 3.802, 14.629], [8.053, 0.105, 13.551], [5.874, 4.528, 17.847], [2.484, 2.114, 14.581]]}, "structure_after_r2SCAN": {"cell_angstrom": [10.5, 10.5, 29.0], "elements": "O O Si Si Si Si O Si O O O Si O O O O O O O O Si Si Si Si O O O O O O O Si O O O O O O Si O Si O O O Si Si Si Si O O Si Si Si O O O Si O O O O O O Si Si Si O O O O O O Hf O O O Hf O Hf O O Hf Hf O Hf O O O O Hf O Hf Hf O O O O O O O O O O O O O O O O Hf O O Hf Hf O Hf O O O O Hf Hf Hf O Hf Hf Hf Hf O O O O O O Hf O O O O Hf Hf O O Hf Sc O O O O O O O O Al O Al Al Al Al O O O Sc Al", "tags": "01000011111001110101001001000010001001101101101111101111101100010011000011211122222122212221112211222121211111121222211212121221121122211211212111111111111111111111", "positions_angstrom": [[1.488, 1.186, 7.252], [4.38, 3.219, 12.061], [5.208, 3.607, 6.596], [2.001, 6.512, 8.817], [0.108, 1.765, 7.946], [2.524, 10.424, 7.026], [0.679, 3.804, 11.182], [7.582, 10.209, 14.951], [2.874, 5.486, 12.402], [3.473, 1.24, 13.415], [6.664, 2.016, 12.386], [10.142, 4.735, 8.246], [2.964, 9.984, 8.544], [9.306, 8.647, 10.971], [4.163, 1.272, 10.555], [7.064, 8.714, 15.088], [0.076, 7.246, 5.452], [4.574, 7.419, 11.957], [6.92, 10.474, 6.464], [5.736, 9.892, 12.422], [5.449, 0.636, 6.798], [6.545, 5.991, 6.737], [3.605, 6.3, 11.243], [3.738, 6.014, 6.461], [5.057, 3.62, 8.212], [6.506, 3.792, 10.366], [7.717, 6.801, 5.981], [5.443, 2.107, 6.119], [2.614, 6.814, 5.628], [1.752, 9.341, 6.094], [2.465, 6.988, 10.277], [5.653, 4.68, 9.275], [9.348, 0.839, 7.437], [1.266, 7.563, 7.82], [6.783, 8.196, 10.668], [9.539, 5.99, 7.425], [3.376, 6.123, 8.046], [3.898, 0.292, 17.706], [9.93, 4.805, 11.117], [9.103, 8.836, 6.567], [6.994, 0.431, 12.266], [0.242, 1.695, 9.528], [10.342, 3.314, 7.466], [9.794, 1.728, 11.964], [5.983, 3.381, 11.841], [9.23, 7.217, 6.381], [3.492, 1.824, 11.927], [5.402, 8.674, 11.371], [4.576, 5.393, 10.278], [9.248, 4.602, 9.641], [0.505, 2.18, 11.038], [4.172, 0.146, 9.423], [0.307, 7.626, 14.924], [9.025, 4.243, 12.44], [10.314, 6.321, 11.474], [1.929, 0.913, 15.811], [9.52, 7.581, 12.194], [7.96, 9.428, 8.661], [1.949, 1.719, 11.507], [7.633, 0.197, 10.814], [6.523, 4.466, 6.17], [3.907, 4.44, 6.033], [3.986, 0.092, 6.278], [7.97, 9.219, 10.245], [1.427, 7.761, 6.204], [8.323, 10.082, 7.235], [4.511, 9.285, 10.204], [10.324, 8.24, 13.45], [5.176, 6.732, 6.27], [1.083, 5.178, 8.857], [6.45, 5.825, 8.388], [5.37, 0.556, 8.418], [7.3, 1.699, 19.209], [5.4, 8.072, 19.326], [7.352, 4.142, 21.514], [0.379, -0.05, 17.627], [5.569, 9.568, 18.013], [9.023, 5.491, 19.703], [7.353, 7.923, 22.893], [0.357, 6.676, 21.311], [3.852, 4.148, 21.523], [5.603, 5.259, 21.797], [3.85, 7.926, 22.898], [3.434, 6.224, 14.819], [5.603, 0.015, 21.805], [0.352, 4.147, 21.523], [9.102, 1.377, 23.286], [5.424, 2.753, 18.93], [2.101, 1.382, 23.293], [3.852, 2.678, 22.917], [5.602, 1.379, 23.283], [0.474, 6.67, 19.12], [7.323, 6.84, 19.242], [6.519, 0.824, 15.438], [2.102, 9.074, 23.33], [2.102, 3.827, 23.336], [7.517, 5.58, 17.626], [2.069, 0.24, 19.703], [9.099, 3.822, 23.335], [0.355, 9.401, 21.513], [3.845, 1.429, 21.33], [5.695, 5.524, 19.622], [2.101, 6.632, 23.276], [7.295, 0.192, 17.882], [7.351, 1.424, 21.328], [10.341, 2.557, 17.371], [8.658, 2.452, 14.871], [7.264, 8.196, 17.649], [6.331, 4.565, 12.935], [7.67, 6.948, 15.881], [8.976, 10.382, 15.866], [3.84, 6.677, 21.312], [9.003, 9.518, 17.893], [0.354, 7.924, 22.898], [5.604, 9.07, 23.325], [2.102, 0.02, 21.811], [7.352, 9.397, 21.507], [4.176, 5.776, 17.516], [9.09, 2.791, 19.532], [3.851, 9.402, 21.513], [2.281, 9.601, 17.053], [0.352, 2.677, 22.918], [3.694, 1.597, 19.26], [9.104, 6.627, 23.265], [0.451, 1.539, 19.198], [9.102, 5.258, 21.797], [2.102, 5.264, 21.802], [3.742, 6.795, 19.176], [5.583, 0.288, 19.706], [5.605, 3.824, 23.336], [7.531, 2.926, 17.436], [2.089, 2.681, 19.017], [5.6, 6.63, 23.264], [0.354, 1.429, 21.33], [7.352, 2.675, 22.914], [2.159, 5.645, 19.735], [9.123, 0.221, 19.593], [9.101, 9.068, 23.323], [8.276, 5.318, 14.967], [9.156, 4.191, 18.056], [9.104, 0.014, 21.806], [0.144, 5.424, 17.685], [7.351, 6.671, 21.309], [-0.094, 1.351, 15.866], [4.77, 4.678, 14.397], [9.603, 7.738, 16.051], [8.138, 6.939, 12.728], [0.712, 6.105, 14.551], [2.051, 7.958, 18.496], [5.661, 3.533, 15.755], [4.156, 8.473, 16.835], [0.597, 2.365, 14.216], [5.809, 6.274, 15.484], [9.551, 2.705, 13.368], [9.332, 7.952, 19.078], [4.3, 6.893, 16.105], [7.899, 5.34, 13.307], [2.167, 5.369, 14.012], [7.071, 2.457, 15.739], [1.502, 8.548, 15.575], [2.854, 3.765, 14.518], [8.045, 0.049, 13.427], [5.733, 4.363, 17.717], [2.373, 2.063, 14.494]]}, "run_times": ["melt and quench of 2 cells with the learned potential PET-MAD, 64 runs (164 atoms): 2,439 to 7,395 s each on 4 vCPUs (AMD EPYC, Intel Xeon).", "r²SCAN relaxation, 128 runs (164 atoms): 96 to 941 s each on 16 vCPUs (AMD EPYC, Intel Xeon).", "HSE06 single point, 4 runs (164 atoms): 360 to 808 s each on 16 vCPUs (AMD EPYC, Intel Xeon)."]}